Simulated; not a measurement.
{"formula": "MnTiF6·6H2O", "space_group": "R-3", "property": "magnetocrystalline anisotropy and orbital moments", "method": {"name": "r²SCAN with spin–orbit coupling, in the projected form, by second variation", "program": "dft", "known_error": "On insulators with first-row d³ or high-spin d⁵ ions in our tests, it missed the measured anisotropy by up to 0.35 meV per magnetic atom. On eight of those in the DFT code, second variation missed by up to 0.13 meV, which was half of that crystal's measured value, and gave the wrong sign for one with a tiny anisotropy. r²SCAN has no unique form for spins that can tilt. On 60 random magnets with small cells, in the DFT code but with older PAW data and coarser k-meshes, the spin–orbit part in its multicollinear form, which we trust less, differed from the projected form's by a median of 21%, and had the other sign for 6. In the projected form, second variation came within 10% of self-consistent runs for 56 of the 58 of those that had both."}, "notes": ["These values belong to the calculated collinear order, which may well not be the real one, and another order would have others.", "The anisotropy is for 0 K, and includes the dipolar energy.", "The remaining notes are on the crystal's structure and ground state.", "In our tests on oxides of divalent Mn or Ni, the gap in r²SCAN with a U was mostly too narrow, by up to 1.8 eV.", "r²SCAN+U+rVV10 can choose the wrong magnetic order, or give one to a crystal that really has none."], "caution": "Some of these results are doubtful; see the notes after them.", "structure": {"cell": {"a": 9.576, "c": 9.806}, "sites": [["Mn", "3a", 0, 0, 0], ["Ti", "3b", 0, 0, 0.5], ["O", "18f", -0.0007, 0.1855, 0.1259], ["H", "18f", -0.0356, 0.1658, 0.2205], ["H", "18f", 0.0376, 0.4587, 0.7835], ["F", "18f", 0.0942, 0.9091, 0.6097]], "relaxed_in": "r²SCAN+U+rVV10 (U = 1.7 eV on Mn and 1.4 eV on Ti)", "starting_structure": "a measured one from the Crystallography Open Database"}, "values": {"anisotropy_constant_MJ_per_m3": 0.0002, "anisotropy_energy_meV_per_magnetic_atom": 0.0003, "easy_axis": "c", "direction_is_clear_of_the_known_error": false, "spin_magnetisation_T": 0.22}, "ground_state": {"method": "r²SCAN+U+rVV10", "program": "dft", "energy_above_hull_meV_per_atom": 0, "magnetic_order": "ferromagnetic", "kind_of_order_is_decided_in_this_method": false}, "notes_on_the_results": {"notes": ["Spin–orbit coupling is added to the collinear state by second variation. In r²SCAN the spin moments within atomic spheres are Mn 4.28 μB. This calculation leaves out the U, so its moments and gap differ from the ground state's. Without spin–orbit coupling, and on a rough k-mesh, the gap is about 1.2 eV.", "The easy axis comes out as c. Spins at right angles to it, along a, cost 0.0003 meV per magnetic atom more, so K = 0.0002 MJ/m³. K is less than semilocal functionals usually miss by in an insulator, so which direction is easier isn't settled.", "In meV per magnetic atom, the energy along a less that along c is made of +0.0030 from spin–orbit coupling in second variation and −0.0027 from the dipolar fields between the atoms (without a sample's shape). Half the change in each element's spin–orbit energy is Mn +0.0018, Ti −0.0006, O +0.0017, H +0.0000, F +0.0000. That splits what two elements cause together equally between them, and would add up to the first part if second order were exact.", "Orbital moments projected on orthogonalised (Löwdin) atomic orbitals are all under 0.002 μB.", "The anisotropy field 2|K|/M would be 0.0018 T and the hardness 0.06, but no field, magnetic hardness or energy product is given as a value, since K's sign isn't settled.", "The dipolar part is summed over the spin density of the run without spin–orbit coupling. It leaves out each atom's field on itself, taking an atom to be all the points that lie nearest to it. With touching spheres as the atoms, it would be −0.0024 meV per magnetic atom, in place of −0.0027.", "In its projected form, r²SCAN sees the spin density only along the direction that is being tested, so a tilt of the spins away from that direction has no exchange field.", "The finest k-mesh has 432 points, with a smearing of 0.05 eV. The directions are compared by their free energies at that smearing. The PAW data and the cutoff, of 627 eV, are the defaults of the DFT code.", "The remaining notes are on the crystal's structure and ground state.", "The crystal's relaxation moved far from the starting structure.", "Its volume ends 5% smaller than in the measured structure from which it began. The calculation leaves out thermal and zero-point expansion.", "The magnetic order is undecided, since the lowest states are too close to rank with confidence."]}, "run_times": {"this_property": ["r²SCAN single point (26 atoms, 54 k-points, spin-polarised): 19 s on 4 vCPUs (Intel Xeon).", "NumPy and SciPy, dipolar sum over the spin density: 24 s on 4 vCPUs (Intel Xeon).", "r²SCAN single point with force-theorem magnetic anisotropy, continued from the converged state (26 atoms, 54 k-points, 432-point k-mesh for the non-self-consistent bands, spin-polarised): 1.8 min on 4 vCPUs (Intel Xeon).", "Together these used 10 vCPU-minutes."]}}